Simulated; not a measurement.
{"formula": "Cs2KInH6", "space_group": "Fm-3m", "property": "relaxed structure and formation energy", "method": {"name": "r²SCAN", "program": "dft", "known_error": "On compounds other than oxides and halides in our tests, it missed measured formation enthalpies by 0.06 eV per atom and volumes by 1.6% on average. Its competing phases and elements may have used any of our builds. Put on one zero, their energies agreed within 0.13 meV per atom in nine of ten, but about one magnetic run in fifty ended in another state."}, "notes": ["A learned potential took the relaxation's first steps, and DFT finished it. No distortion of lower symmetry was looked for, except any that an order of spins or orbitals brings, so the crystal may be unstable against one.", "The hull is built from a list of measured and predicted phases of these elements, in the same method. Most of those were relaxed by a learned potential and then loosely by DFT, which in a few left the potential's cell as it was.", "The formation energy leaves out zero-point energy, which matters with so much hydrogen.", "The formation energy is relative to bcc Cs, bcc K, tetragonal In and H₂ molecules.", "Our list of phases has no other structure of this formula, so none was compared.", "The gap in r²SCAN is typically 20 to 30% too narrow, by our tests."], "values": {"formation_energy_eV_per_atom": -0.219, "energy_above_hull_meV_per_atom": 0, "cohesive_energy_eV_per_atom": 2.08, "band_gap_eV": 2.51, "gap_is_direct": false, "least_direct_gap_eV": 2.87, "density_g_per_cm3": 3.68, "volume_Å3_per_atom": 19.23, "magnetic_order": "none", "dimensions_of_bonding": 3, "is_polar": false, "nearest_neighbours_Å": {"In–H": 1.96, "K–H": 2.62, "Cs–H": 3.26}, "neighbours": {"Cs": "12 H at 3.26 Å [distorted CsH₁₂ cuboctahedron]", "K": "6 H at 2.62 Å [KH₆ octahedron]", "In": "6 H at 1.96 Å [InH₆ octahedron]", "H": "1 In at 1.96 Å, 1 K at 2.62 Å and 4 Cs at 3.26 Å"}, "shortest_distances_of_other_pairs_Å": {"Cs–K": 3.97, "Cs–In": 3.97}, "lowest_mixture_of_other_formulas": [{"formula": "CsInH2", "space_group": "Cmcm", "share_of_atoms": 0.4, "formation_energy_eV_per_atom": -0.263, "structure_is_by_analogy": true}, {"formula": "CsH", "space_group": "Fm-3m", "share_of_atoms": 0.2, "formation_energy_eV_per_atom": -0.26, "structure_is_from": "the Materials Project"}, {"formula": "KH", "space_group": "Fm-3m", "share_of_atoms": 0.2, "formation_energy_eV_per_atom": -0.292, "structure_is_from": "the Materials Project"}, {"formula": "H2", "share_of_atoms": 0.2}], "energy_above_that_mixture_meV_per_atom": -3}, "structure": {"cell": {"a": 9.163}, "sites": [["Cs", "8c", 0.25, 0.25, 0.25], ["K", "4a", 0, 0, 0], ["In", "4b", 0.5, 0.5, 0.5], ["H", "24e", 0.2859, 0, 0]], "relaxed_in": "r²SCAN", "before_relaxation": {"source": "a calculated one from the Alexandria database", "space_group": "Fm-3m", "cell": {"a": 9.151}, "sites": [["Cs", "8c", 0.25, 0.25, 0.25], ["K", "4a", 0, 0, 0], ["In", "4b", 0.5, 0.5, 0.5], ["H", "24e", 0.2845, 0, 0]]}}, "notes_on_the_results": {"notes": ["The relaxed crystal is itself among the listed phases, one from Alexandria.", "No moments survive from a start with parallel spins.", "The band gap is indirect, from W to Γ. The least direct gap lies at Γ."]}, "run_times": {"relaxation_and_ground_state": ["The learned potential PET-MAD, first guess at the structure, which DFT may not use (10 atoms): 12 s on 4 vCPUs (Intel Xeon).", "r²SCAN single point, 2 runs (10 atoms): 7 s (6×6×6 k-mesh) and 10 s (4×4×4 k-mesh, spin-polarised) on 4 vCPUs (Intel Xeon).", "r²SCAN relaxation (10 atoms, 4×4×4 k-mesh, 4 steps): 8 s on 4 vCPUs (Intel Xeon).", "r²SCAN single point with band energies, 2 runs (10 atoms, 4×4×4 k-mesh): 7 s (bands at 15 k-points) and 13 s (bands at 33 k-points) on 4 vCPUs (Intel Xeon).", "Together these used 3.8 vCPU-minutes."]}}